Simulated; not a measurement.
{"formula": "Hf2VPt9", "space_group": "P4/mmm", "property": "orbital make-up of the electronic states", "method": {"name": "r²SCAN, with Löwdin's projections of the states", "program": "our DFT code", "known_error": "In our tests on 61 crystals, our DFT code and VASP agreed within 0.05 eV on a centre and 1 point on a share nine times in ten, but another choice of orbitals often changes a share by 10 to 60% of itself, and typically moves a centre by 0.1 eV, or by 0.3 for an early metal's d and 0.7 for a metal's p."}, "notes": ["Our DFT code projects the states on free atoms' orbitals, made orthogonal by Löwdin's method, and our own script averages over energy, so counts and shares are approximate.", "A shell's centre is the mean energy of the middle 80% of its filled states, over all its element's atoms, and its marks are the means around their 10% and 90% points. Its count includes its share of the bonds, so a formally empty shell has one too.", "Energies are from the Fermi level, and states are counted down to −12 eV, or −17 for Hf 5d and V 3d. A shell may have gaps between its marks, so its centre is a mean and needn't be a level. Weight in a distant band can pull a mark far out, and the centre too.", "Densities of states are of both spins, and are converged to about 5%, except beside narrow peaks and in dips. Those at the Fermi level are averaged over about 0.1 eV, so beside a steep edge they take in its tail.", "The rest of the states lies in shells that aren't named, such as most elements' outer s, or in no orbital, as between the atoms. Most metals' empty p shells aren't projected on, so their neighbours' counts and shares take in part of that weight.", "These states are calculated without spin–orbit coupling, which would split Hf 5d and Pt 5d.", "The remaining notes are on the crystal's structure and ground state.", "r²SCAN can give a metal moments that are too large, or that the real one lacks, and can choose the wrong order."], "caution": "The crystal's structure or ground state is in some doubt; see the notes after the results.", "values": {"filled_shells": {"Hf 5d": {"electrons_per_atom": 2.9, "centre_eV": -4.11, "lower_mark_eV": -6.7, "upper_mark_eV": -1.3}, "V 3d": {"electrons_per_atom": 3.7, "centre_eV": -2.14, "lower_mark_eV": -5.5, "upper_mark_eV": -0.3}, "Pt 5d": {"electrons_per_atom": 9.0, "centre_eV": -3.8, "lower_mark_eV": -6.1, "upper_mark_eV": -1.3}}, "states_at_the_fermi_level_per_eV_per_atom": 0.36, "mean_states_per_eV_per_atom_in_ranges_from_the_fermi_level": {"−1.5 to 0 eV": 0.68, "−0.3 to 0 eV": 0.52, "0 to 0.3 eV": 0.27, "0 to 1.5 eV": 0.49}, "shares_at_the_fermi_level_percent": {"Pt 5d": 68, "V 3d": 19, "Hf 5d": 5, "the rest": 8}, "states_at_the_fermi_level_per_eV_per_atom_of_its_element": {"Hf 5d": 0.099, "V 3d": 0.83, "Pt 5d": 0.33}}, "structure": {"cell": {"a": 3.977, "c": 11.913}, "sites": [["Hf", "2g", 0, 0, 0.3294], ["V", "1a", 0, 0, 0], ["Pt", "1c", 0.5, 0.5, 0], ["Pt", "2e", 0, 0.5, 0.5], ["Pt", "2h", 0.5, 0.5, 0.3316], ["Pt", "4i", 0, 0.5, 0.1625]], "relaxed_in": "r²SCAN", "starting_structure": "a calculated one from the Alexandria database"}, "ground_state": {"method": "r²SCAN", "program": "our DFT code", "energy_above_hull_meV_per_atom": 12, "magnetic_order": "ferromagnetic", "kind_of_order_is_decided_in_this_method": false}, "notes_on_the_results": {"notes": ["Within 1.5 eV of the Fermi level the density of states, per eV and atom and averaged over about 0.1 eV, is highest (1.30) at the upper end of that range. Within 1.5 eV of the Fermi level it is lowest (0.17) at +0.30 eV.", "The remaining notes are on the crystal's structure and ground state.", "The magnetic order is undecided, since the lowest states are too close to rank with confidence."]}, "run_times": {"this_property": ["Our DFT code, r²SCAN single point with density of states, 2 runs (12 atoms, 1,734-point k-mesh for the density of states, spin-polarised): 61 s (243 k-points) and 99 s (980 k-points) on 16 vCPUs (AMD EPYC)."]}}